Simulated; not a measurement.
{"formula": "La3YAu2", "space_group": "Pmc2_1", "property": "plasma frequency and Fermi velocity", "method": {"name": "r²SCAN", "program": "The DFT code and BoltzTraP2 26.3.1", "known_error": "In our tests on 28 metals, its plasma frequencies missed the measured ones by 13% in the median and were mostly too high, most of all in the magnets Fe and FeSn, at 1.7 and 2.6 times the measured."}, "notes": ["BoltzTraP2 interpolated the bands from 693 irreducible k-points. The sums over the Fermi surface are at 300 K, without spin–orbit coupling. The plasma frequency is Drude's, unscreened. All electrons are taken to have one mean free path λ, which isn't calculated. Correlations that make electrons heavier are left out."], "values": {"plasma_frequency_eV": 2.58, "rms_fermi_velocity_1e5_m_per_s": 3.01, "resistivity_times_mean_free_path_1e-16_ohm_m2": 23.2, "lowest_plasma_frequency_eV": 1.92, "highest_plasma_frequency_eV": 2.94, "resistivity_times_mean_free_path_along_best_axis_1e-16_ohm_m2": 18.7, "resistivity_times_mean_free_path_along_worst_axis_1e-16_ohm_m2": 42.2}, "structure": {"cell": {"a": 5.153, "b": 9.466, "c": 7.279}, "sites": [["La", "2a", 0, 0.082, 0], ["La", "2a", 0, 0.3378, 0.3512], ["La", "2b", 0.5, 0.1615, 0.655], ["Y", "2b", 0.5, 0.4255, 0.006], ["Au", "2a", 0, 0.3535, 0.7742], ["Au", "2b", 0.5, 0.163, 0.2337]], "relaxed_in": "r²SCAN", "starting_structure": "a calculated one from the Alexandria database"}, "ground_state": {"method": "r²SCAN", "program": "dft", "energy_above_hull_meV_per_atom": 22, "magnetic_order": "none"}, "notes_on_the_results": {"notes": ["The plasma frequency is 2.94 eV along c, 2.77 along a and 1.92 along b, with a root mean square of 2.58. On their own k-mesh, these sums have 0.83 states per eV and atom at the Fermi level.", "The resistivity times λ is 18.7 × 10⁻¹⁶ Ω m² along c, 19.2 along a and 42.2 along b, with a harmonic mean of 23.2."]}, "run_times": {"this_property": ["r²SCAN single point with band energies, 7 runs (12 atoms, 120 k-points): from 19 s (bands at 48 k-points) to 75 s (bands at 693 k-points) on 16 vCPUs (AMD EPYC), summing to 5.6 min.", "BoltzTraP2, band interpolation and Boltzmann transport, 4 runs (12 atoms, 8 bands): from 3 s (48 irreducible k-points) to 5 s (693 irreducible k-points) on 4 vCPUs (AMD EPYC), summing to 14 s.", "Together these used 91 vCPU-minutes."]}}